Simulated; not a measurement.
{"formula": "Sb2SeS2", "space_group": "R-3m", "property": "point defect", "of": {"defect": "S vacancy"}, "method": {"name": "r²SCAN+rVV10 supercell at one k-point, searched from several starting structures in PBEsol, corrected for its size, and set against HSE06's band edges", "program": "VASP 6.6.1, with our DFT code for the band edges and the permittivity, and pydefect 0.10.1 for the correction", "known_error": "Seven anion vacancies' levels were 0.6 eV from measured ones on average; formation energies were 0.5 eV off for Schottky and Frenkel pairs, nearly all in halides, and a like calculation of neutral oxygen vacancies was 0.8 eV off."}, "notes": ["Charges from +2 to 0 were calculated, in a supercell of 50 atoms whose images lie 10.4 Å apart. There, at one mean-value k-point, away from Γ, VASP relaxed seven defect structures with PBEsol, and then, with r²SCAN+rVV10, the best at each charge that the defect held. A relaxation stops, often at its first step in the second functional, once it is predicted to gain under 4 meV more in the first or 8 meV in the second, and that gain is counted. One that runs out of steps may have up to 50 meV left. The size correction (after Kumagai and Oba) uses a static permittivity of 13 to over 200 by axis.", "The remaining notes are on the crystal's structure and ground state.", "Without spin–orbit coupling, a narrow gap in r²SCAN+rVV10 of a compound of Sb, Te, Hg or Tl can be too wide as well as too narrow.", "With spin–orbit coupling a gap in r²SCAN+rVV10 is usually too narrow, so it needn't be nearer the real one than the gap without."], "caution": "Some of these results are doubtful; see the notes after them.", "values": {"host_band_gap_eV": 0.88, "stable_charges": [2, 0], "further_charges_may_be_stable": true, "transition_levels": [{"charges": "+2/0", "above_valence_band_eV": 0.78, "below_conduction_band_eV": 0.1}], "formation_energy_with_fermi_level_at_valence_band_top_eV": {"+2": -1.22, "0": 0.34}, "formation_energy_with_fermi_level_in_mid_gap_eV": -0.34, "growth_for_these_energies": {"favours_the_defect": "most", "chemical_potentials_from_elements_at_0_K_eV": {"S": -0.53}, "in_equilibrium_with": ["the phases into which the crystal would decompose, in its place", "elemental Sb", "solid Sb₂S₃ from the Materials Project"]}, "opposite_growth": {"chemical_potentials_from_elements_at_0_K_eV": {"S": -0.06}, "in_equilibrium_with": ["the phases into which the crystal would decompose, in its place", "solid Sb₂S₃ from the Materials Project", "solid Sb₂Se₃ from the Materials Project", "solid SbSe₂ (structure by analogy)"], "adds_to_formation_energy_eV": 0.47}}, "structure": {"cell": {"a": 3.938, "c": 28.288}, "sites": [["Sb", "6c", 0, 0, 0.4013], ["Se", "3a", 0, 0, 0], ["S", "6c", 0, 0, 0.2158]], "relaxed_in": "r²SCAN+rVV10", "starting_structure": "a calculated one from the Open Quantum Materials Database"}, "ground_state": {"method": "r²SCAN+rVV10", "program": "our DFT code", "energy_above_hull_meV_per_atom": 76, "magnetic_order": "none"}, "notes_on_the_results": {"notes": ["Aligned by the mean electrostatic potential, HSE06's valence-band top lies 0.16 eV below r²SCAN+rVV10's, and its conduction-band bottom 0.08 eV above r²SCAN+rVV10's, whose gap is 0.64 eV with the supercell's settings. These values leave out spin–orbit coupling, which narrows the ground state's gap by 0.11 eV. Unless it is said below, a deep level stays put while those edges move, so its depth changes by that edge's shift.", "The level (+2/0) takes more than one electron at once, but there the charge +1 lies 0.09 eV higher by a hydrogen-like estimate, so near that a negative U isn't shown.", "At a charge of +2, its 3 nearest Sb (at first 2.67 Å away) move about 0.1 Å outwards. At a charge of 0, its 3 nearest Sb (at first 2.67 Å away) move by 0.1 to 0.6 Å inwards.", "These energies put the crystal 76 meV per atom above its competing phases of other formulas, so it is taken as level with them, which narrows the chemical potentials' range or fixes them.", "No run was made at a negative charge, since the search stops where PBEsol shows no level of the defect's own for more electrons, so such a state isn't ruled out.", "With the Fermi level less than 0.61 eV above the valence-band top its energy is below zero, so it would form until it had pushed the Fermi level back. No growth is in equilibrium with so unstable a crystal. Its own atoms' chemical potentials are on average 0.08 eV higher than those that are used, and one element's may be many times that, which would shift the formation energies, but not the levels."]}, "run_times": {"this_property": ["Our DFT code, r²SCAN single point, 2 runs (5 atoms): 3 s (100 k-points) and 5 s (392 k-points) on 4 vCPUs (AMD EPYC).", "Our DFT code, r²SCAN single point with band energies, 4 runs (5 atoms): from 7 s (242 k-points, bands at 33 k-points) to 11 s (242 k-points, bands at 104 k-points) on 4 vCPUs, summing to 32 s.", "Our DFT code, HSE06 single point with band energies (5 atoms, 121 k-points, bands at 5 k-points): 53 s on 16 vCPUs (Intel Xeon).", "Our DFT code, r²SCAN DFPT Γ-point phonons, permittivity and Born charges with their ground state (5 atoms, 392 k-points, further k-points of its own for the field's response): 44 s on 16 vCPUs (Intel Xeon).", "Our DFT code, r²SCAN DFPT Γ-point phonons with their ground state (5 atoms, 1,350 k-points): 30 s on 16 vCPUs (Intel Xeon).", "pydefect, finite-size charge corrections, 6 runs: 2 to 4 s each on 4 vCPUs (Intel Xeon), summing to 15 s.", "Its runs, timed or not, include those on the perfect crystal, and any on an element, but not those behind its hull of competing phases."]}}